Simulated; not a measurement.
{"formula": "Mg2GaBi", "space_group": "P4/mmm", "property": "plasma frequency and Fermi velocity", "method": {"name": "r²SCAN", "program": "The DFT code and BoltzTraP2 26.3.1", "known_error": "In our tests on 28 metals, its plasma frequencies missed the measured ones by 13% in the median and were mostly too high, most of all in the magnets Fe and FeSn, at 1.7 and 2.6 times the measured."}, "notes": ["BoltzTraP2 interpolated the bands from 512 irreducible k-points. The sums over the Fermi surface are at 300 K, without spin–orbit coupling. The plasma frequency is Drude's, unscreened. All electrons are taken to have one mean free path λ, which isn't calculated. Correlations that make electrons heavier are left out."], "values": {"plasma_frequency_eV": 7.53, "rms_fermi_velocity_1e5_m_per_s": 12.9, "resistivity_times_mean_free_path_1e-16_ohm_m2": 11.5, "lowest_plasma_frequency_eV": 7.47, "highest_plasma_frequency_eV": 7.56, "resistivity_times_mean_free_path_along_best_axis_1e-16_ohm_m2": 11.4, "resistivity_times_mean_free_path_along_worst_axis_1e-16_ohm_m2": 11.6}, "structure": {"cell": {"a": 4.705, "c": 4.147}, "sites": [["Mg", "2e", 0, 0.5, 0.5], ["Ga", "1a", 0, 0, 0], ["Bi", "1c", 0.5, 0.5, 0]], "relaxed_in": "r²SCAN", "starting_structure": "a calculated one from the Alexandria database"}, "ground_state": {"method": "r²SCAN", "program": "dft", "energy_above_hull_meV_per_atom": 181, "magnetic_order": "none"}, "notes_on_the_results": {"notes": ["The plasma frequency is 7.56 eV in the ab plane and 7.47 along c, with a root mean square of 7.53. On their own k-mesh, these sums have 0.30 states per eV and atom at the Fermi level.", "The resistivity times λ is 11.6 × 10⁻¹⁶ Ω m² in the ab plane and 11.4 along c, with a harmonic mean of 11.5."]}, "run_times": {"this_property": ["r²SCAN single point with band energies, 5 runs (4 atoms, 490 k-points): from 9 s (bands at 90 k-points) to 14 s (bands at 320 k-points) on 4 vCPUs (AMD EPYC), summing to 57 s.", "BoltzTraP2, band interpolation and Boltzmann transport, 3 runs (4 atoms, 4 bands): from 9 s (90 irreducible k-points) to 11 s (512 irreducible k-points) on 4 vCPUs (AMD EPYC), summing to 29 s.", "Together these used 5.7 vCPU-minutes."]}}